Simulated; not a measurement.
{"formula": "RuSbTe", "space_group": "Pmn2_1", "property": "Mössbauer parameters", "of": {"nucleus": "99Ru"}, "method": {"name": "r²SCAN", "program": "dft", "known_error": "In our tests its isomer shifts missed 11 measured ones by 0.06 mm/s on average, of a range of 1.9."}, "notes": ["The parameters are for atoms at rest. Velocities are for the γ ray of 89.4 keV. The coupling is eQVzz, for the excited level's tabulated quadrupole moment Q of +231 mb (Stone, IAEA, INDC(NDS)-0833, 2021).", "The isomer shift is against Ru metal, from the density at the nucleus by a straight line that is fitted to the measured shifts of 11 sites. Four of those are complex ions, which we calculated in salts of our own choice. We haven't compared this nucleus's calculated couplings with measured ones.", "Spin–orbit coupling is left out, which can move the gradients at and beside Sb and Te. In our tests it moved some heavy elements' by next to nothing, and Bi's in Bi₂Se₃ by over half."], "caution": "The crystal's structure or ground state is in some doubt; see the notes after the results.", "values": {"sites": {"Ru": {"isomer_shift_mm_per_s": -0.54, "quadrupole_coupling_mm_per_s": 0.6, "Vzz_1e21_V_per_m2": 7.74, "asymmetry": 0.62, "Vzz_axis": "along a"}}}, "structure": {"cell": {"a": 3.675, "b": 6.573, "c": 5.613}, "sites": [["Ru", "2a", 0, 0.2466, 0], ["Sb", "2a", 0, 0.6041, 0.2054], ["Te", "2a", 0, 0.883, 0.802]], "relaxed_in": "r²SCAN", "starting_structure": "a calculated one from the Open Quantum Materials Database"}, "ground_state": {"method": "r²SCAN", "program": "dft", "energy_above_hull_meV_per_atom": 92, "magnetic_order": "none"}, "notes_on_the_results": {"notes": ["By Löwdin's projections, Ru's d orbitals hold 7.61 electrons, and dxy + dx²−y² − (dxz + dyz)/2 − dz² is 0.00, with z along the axis of Vzz. These counts move charge from anions to cations, so they compare only between sites with like neighbours, and to about 0.03 electron. A positive imbalance makes Vzz more positive, but uneven p orbitals, which aren't counted, often outweigh it.", "The remaining notes are on the crystal's structure and ground state.", "The crystal lies 92 meV per atom above another structure of this formula, one from our own calculations in space group P2_1/c.", "Another structure of this formula, one from the Materials Project in space group P2_1/c, lies 74 meV per atom below the crystal."]}, "run_times": {"this_property": ["r²SCAN single point with electric field gradients (6 atoms, 2,880 k-points): 52 s on 16 vCPUs (Intel Xeon).", "r²SCAN single point with electric field gradients (6 atoms, 1,344 k-points): 74 s on 4 vCPUs (Intel Xeon).", "r²SCAN single point (6 atoms, 660 k-points): 58 s on 4 vCPUs (Intel Xeon).", "Together these used 23 vCPU-minutes."]}}